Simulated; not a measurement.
{"property": "capture of carriers at a defect's level", "host": "Hf₀.₅Zr₀.₅O₂ in hafnia's polar orthorhombic form, with Hf and Zr in alternate (001) planes", "formula": "HfZrO4", "space_group": "Pc", "defect": "La on a site of Hf next to Si on a site of Hf", "symbol": "La_Hf–Si_Hf", "level": "(0/-1)", "series": ["Capture at the levels of La_Hf–Si_Hf in Hf₀.₅Zr₀.₅O₂ in hafnia's polar orthorhombic form, with Hf and Zr in alternate (001) planes", "Capture at the (0/-1) level of La_Hf in Hf₀.₅Zr₀.₅O₂ in hafnia's polar orthorhombic form, with Hf and Zr in alternate (001) planes, alone and with a neighbouring defect", "Capture at the (0/-1) level of Si_Hf in Hf₀.₅Zr₀.₅O₂ in hafnia's polar orthorhombic form, with Hf and Zr in alternate (001) planes, alone and with a neighbouring defect"], "method": "Every value is calculated by DFT, and not measured, in our plane-wave PAW DFT code. Each is under its method's name: the screened hybrid HSE06; DD-r²SCAN, which is r²SCAN with a share of 1/ε∞ = 0.205 of unscreened exact exchange; the middle-range hybrid HISS; or plain r²SCAN, whose gap is too narrow. The cell has 144 sites, on r²SCAN's lattice, with one mean-value k-point and smooth cutoffs centred on 510 eV (HSE06 and HISS) and 540 eV (DD-r²SCAN and r²SCAN). Each charge's start came from a search of many sites, shapes and spins in r²SCAN and HSE06, on an earlier build. HSE06 relaxed those starts. To find two states that a downhill path joins, one charge's structure is then given the other charge and relaxed. Each method relaxed both states at those spins, and followed each along the line through the minima, with closed shells kept unpolarised. Lower electronic states were searched for at both minima's structures, and not at the other points. The points take a looser SCF tolerance than the default, which moved a test's energy by under 0.2 meV. Where the carrier leaves its orbital on the defect, the difference of the two curves is extended as a straight line. Levels have Kumagai and Oba's correction (Phys. Rev. B 89, 195205), and count from that method's own band edges. The ions beyond the cell are added, as a second vibration that a point charge displaces, to the relaxation energies, Huang–Rhys factors, light, barriers and cross-sections. Cross-sections follow Alkauskas, Yan and Van de Walle (Phys. Rev. B 90, 075202), on each method's anharmonic curves. All take HSE06's electron–phonon coupling with the bands within 26 meV of the edge, uncorrected for the cell's charge, and a point charge's Sommerfeld factor at HSE06's harmonic mean mass. That analysis is by our own code. There is no spin–orbit coupling, dispersion term, vibrational entropy or narrowing of the gap by vibrations.", "lab_check": {"result": "This kind missed most of the marks that were set before it was compared with measurements. Only its levels passed. The figures are HSE06's, mostly for Si, Ge and GaN, and no gate oxide or silicon nitride was checked.", "levels": "Passed in HSE06 and DD-r²SCAN, and missed in the other two. 55 of 57 were found, and missed by 0.13 eV on average (10% of the gap), and by up to 0.67. DD-r²SCAN's missed by 0.13, HISS's by 0.18 and r²SCAN's by 0.28. Differences within a host missed by 0.14 eV, which is 90% of their mean size, though those over 0.2 eV had the right sign in 93% of pairs. The only three in oxides (Ga₂O₃ and ZnO) were all about 0.4 eV too shallow (34 to 71% of their depth). HSE06's gaps of GaN and AlN are 8% too narrow, and the other hybrids' 5 to 16% too wide. Oxides' gaps may be further off.", "relaxation_energies": "Missed. 20 were too large by 0.17 eV on average (53% of the measured mean), as an offset and not a factor, and the other hybrids' were larger still. In GaN about 0.07 eV of that comes from how the measured ones are defined. Changes within a host were good to 28%, and those over 0.1 eV had the right sign in 96% of pairs. Ten phonon energies were 37% too low, largely as they leave out the ions beyond the cell.", "light": "Missed. All 16 energies were too low, by 0.45 eV on average (17%; DD-r²SCAN's missed by 12% and HISS's by 11%) and by up to 1.3 in ZnO, though changes over 0.2 eV within a host all had the right sign. Ten widths in GaN were within 11% on average, but their order was unreliable.", "cross_sections": "Missed badly. 30 of 44 got a value. The 16 that release under three times their relaxation energy were off by a median factor of 10, and by up to 10⁵. The other 14 were off by a median factor of about 6,000, and by up to 10¹⁰ or more, nearly all too low, as were all 7 at attractive centres.", "barriers": "Missed. The cross-sections' own had a value for only 11, which missed by 0.02 eV on average, or as much as their size. Of the 16 classical barriers on the curves, 8 were under 0.1 eV, and the rest were 0.12 to 2.3 eV. So a high barrier or a small cross-section here doesn't show that the real capture is slow."}, "known_error": "A random sample, of 69 levels of 25 defects, was repeated in HSE06 in a cell about twice as large, at one k-point. In gaps over 2 eV the levels moved by 0.3% of the gap on average, the relaxation energies by 1.5% of their mean and the barriers by 5% of theirs. In narrower gaps those were 1.3%, 7% and 27%, the last mostly in a few cases. Cross-sections typically moved under twofold, but at worst by over 10⁵ (in Ge). By the later, fuller set of those repeats, about one in nine distances between the minima, and one in seven Huang–Rhys factors, moved by 10% or more. Searching 26 crossings in all coordinates changed their barriers by about 20% of their mean, and lowered 5 by over 0.1 eV. In a small cell, VASP's HSE06 repeated 172 sums of the two relaxation energies to 0.3% of their mean in the wider gaps, and to 0.5% in the narrower. In one more it ended in another electronic state, and was 55% higher. A barrier that rests on an extended curve is rough. Searching 61 defects again, with three times the random moves, found a lower state at 7 of their 183 stable charges (4%).", "definitions": "Q is the mass-weighted distance along the straight line from the higher charge's minimum (x = 0) to the lower's (x = 1). A charge's relaxation energy is its energy at the other's structure above its own minimum. Its phonon energy is from the cell's curvature along Q about that minimum, and its Huang–Rhys factor counts the phonons in its relaxation. A barrier on the curves is the least classical energy at which the two states meet, with the carrier at its band's edge. Tunnelling or a crossing off the line can make a real activation energy far lower, and a repulsive centre's field adds to it. Marcus's is (released − λ)²/4λ, for the mean relaxation energy λ, where the two are within twofold. A capture is inverted if it releases more than the final charge's relaxation energy. Light's energies are vertical ones, between the level and that band's edge. They're given where they lie in the gap and both charges keep the carrier on the defect, and don't show that it glows. A width is at half height, for a Gaussian. It takes one vibration along the line for all those in the cell, and so is narrower than they would give wherever soft and stiff ones both take part. A cross-section is for direct capture by many phonons alone, into one final structure, and is the coefficient over √(3kT/m), with the density-of-states mass. It leaves out capture through excited or hydrogen-like states, other vibrations, Auger capture and light, so a real one can be far larger. The carrier is taken to be in its band, though many oxides trap holes by themselves. A host's atom between the sites, with an empty site beside it, has sometimes just swung aside by about 1 Å, with its bonds whole. A small v is a vacancy.", "notes_with_values_in_HSE06_unless_they_name_another_method": ["In this host HSE06 traps a hole with no defect, about 0.35 eV from its band's edge. So a defect binds one only by as much as its level is deeper than that.", "Some of these results are doubtful; see the notes after them."], "band_gap_eV": {"HSE06": 5.62, "DD-r²SCAN": 6.33, "HISS": 6.49, "r²SCAN": 4.47}, "level_above_valence_band_eV": {"HSE06": 1.15, "DD-r²SCAN": 1.53, "HISS": 1.63, "r²SCAN": 0.5}, "distance_between_the_minima_u½Å": {"HSE06": 2.59, "DD-r²SCAN": 2.66, "HISS": 2.76, "r²SCAN": 2.4}, "longest_move_of_an_atom_Å": {"HSE06": 0.21, "DD-r²SCAN": 0.2, "HISS": 0.2, "r²SCAN": 0.19}, "part_of_each_relaxation_energy_from_ions_beyond_the_cell_eV": 0.29, "states": [{"charge": 0, "net_spin_μB": 1, "structure_in_HSE06": "One La lies on a 7-fold site of Hf, with 8 O at 2.32 to 2.91 Å. One Si lies 0.55 Å from a 7-fold site of Hf, with 4 O at 1.65 to 1.69 Å. Those two atoms are 3.37 Å apart.", "relaxation_is_a_rough_one_from_an_extended_curve_in": "r²SCAN", "relaxation_energy_eV": {"HSE06": 1.22, "DD-r²SCAN": 1.31, "HISS": 1.47, "r²SCAN": 0.85}, "phonon_energy_meV": {"HSE06": 38, "DD-r²SCAN": 38, "HISS": 38, "r²SCAN": 35}, "Huang_Rhys_factor": {"HSE06": 28.0, "DD-r²SCAN": 30.0, "HISS": 35.0, "r²SCAN": 20.0}}, {"charge": -1, "net_spin_μB": 0, "structure_in_HSE06": "One La lies on a 7-fold site of Hf, with 8 O at 2.33 to 2.96 Å. One Si lies 0.56 Å from a 7-fold site of Hf, with 4 O at 1.66 to 1.70 Å. Those two atoms are 3.33 Å apart.", "relaxation_energy_eV": {"HSE06": 1.66, "DD-r²SCAN": 1.67, "HISS": 1.76, "r²SCAN": 1.41}, "phonon_energy_meV": {"HSE06": 40, "DD-r²SCAN": 40, "HISS": 40, "r²SCAN": 39}, "Huang_Rhys_factor": {"HSE06": 38.0, "DD-r²SCAN": 38.0, "HISS": 40.0, "r²SCAN": 32.0}}], "electron_capture": {"reaction": "La_Hf–Si_Hf(0) + e⁻ → La_Hf–Si_Hf(-1)", "centre": "neutral", "energy_released_eV": {"HSE06": 4.47, "DD-r²SCAN": 4.8, "HISS": 4.86, "r²SCAN": 3.97}, "barrier_rests_on_an_extended_curve_in": "r²SCAN", "Marcus's_barrier_eV": {"HSE06": 1.59, "DD-r²SCAN": 1.84, "HISS": 1.64, "r²SCAN": 1.79}, "emitted_light_eV": {"HSE06": 2.8, "DD-r²SCAN": 3.13, "HISS": 3.11, "r²SCAN": 2.56}, "its_width_at_0_K_eV": {"HSE06": 0.7, "DD-r²SCAN": 0.69, "HISS": 0.7, "r²SCAN": 0.66}, "absorbed_light_that_frees_the_carrier_eV": {"DD-r²SCAN": 6.1, "HISS": 6.34}, "direct_multiphonon_cross_section_at_300_K_cm²": {"HSE06": "under 1e-24", "DD-r²SCAN": "under 1e-24", "HISS": "under 1e-24", "r²SCAN": 2.4e-24}, "in_HSE06": {"coupling_eV_per_u½Å": 0.013, "coupling_taken_at": "La_Hf–Si_Hf(-1)", "Sommerfeld_factor_at_300_K": 1.0}}, "hole_capture": {"reaction": "La_Hf–Si_Hf(-1) + h⁺ → La_Hf–Si_Hf(0)", "centre": "attractive", "energy_released_eV": {"HSE06": 1.15, "DD-r²SCAN": 1.53, "HISS": 1.63, "r²SCAN": 0.5}, "barrier_rests_on_an_extended_curve_in": "DD-r²SCAN, HISS and r²SCAN", "barrier_on_the_curves_eV": {"HSE06": 0.0, "DD-r²SCAN": 0.02, "HISS": 0.01, "r²SCAN": 0.05}, "Marcus's_barrier_eV": {"HSE06": 0.01, "DD-r²SCAN": 0.0, "HISS": 0.0, "r²SCAN": 0.09}, "emitted_light_eV": {"DD-r²SCAN": 0.23, "HISS": 0.16}, "absorbed_light_that_frees_the_carrier_eV": {"HSE06": 2.81, "DD-r²SCAN": 3.21, "HISS": 3.39, "r²SCAN": 1.9}, "doubts_on_the_cross_section": "A value over 1.7e-14 cm² passes what s-wave scattering allows at 300 K, so it only shows that the capture is very fast.", "direct_multiphonon_cross_section_at_300_K_cm²": {"HSE06": 4.9e-13, "DD-r²SCAN": 3.6e-13, "HISS": 4.3e-13, "r²SCAN": 8.7e-14}, "its_range_among_the_hybrids_in_decades": 0.1, "in_HSE06": {"coupling_eV_per_u½Å": 0.048, "coupling_taken_at": "La_Hf–Si_Hf(0)", "Sommerfeld_factor_at_300_K": 9.0, "coefficient_at_300_K_cm³_per_s": 3.6e-06, "cross_section_cm²": {"150 K": 1.1e-12, "450 K": 2.9e-13}, "its_activation_energy_near_300_K_eV": -0.03}}, "agreement_between_methods": {"the_level_lies": {"in the gap's lower half": "HSE06, DD-r²SCAN, HISS and r²SCAN"}, "the_lower_barrier_on_the_curves_is": {"the hole's": "HSE06, DD-r²SCAN, HISS and r²SCAN"}, "the_electron's_capture_is": {"inverted": "HSE06, DD-r²SCAN, HISS and r²SCAN"}, "the_hole's_capture_is": {"not inverted": "HSE06 and r²SCAN", "inverted": "DD-r²SCAN and HISS"}, "range_of_λ_among_the_hybrids_as_percent_of_its_mean": 11}, "atoms_in_HSE06": {"orbital_that_takes_the_carrier": "By Löwdin's projections at x = 0.5 and one k-point, which can make like atoms differ, it has 52% on O12 (mostly p), 23% on O4 (mostly p) and 7% on O14 (mostly p), and 4% on the half of the atoms that is furthest from the defect.", "bonds_and_near_distances_that_change_most_Å_from_0_to_-1": ["O4–O12 2.09 → 2.45", "O4–La1 2.603 → 2.433", "Zr2–O12 2.164 → 2.019", "O15–Zr1 2.199 → 2.304", "Zr1–O12 2.258 → 2.155", "Zr2–O16 2.110 → 2.194", "O13–Zr1 2.050 → 2.130"], "columns": "atom | place at x = 0, in Å from the defect's middle | move to x = 1, in Å | moments at x = 0 and 1, in μB | Bader charges likewise", "nearest_atoms": ["La1 | 1.31 -1.04 -0.17 | 0.01 -0.03 0.00 | 0.01 0.00 | 2.19 2.19", "Si1 | -1.31 1.04 0.17 | 0.06 -0.03 -0.01 | 0.01 0.00 | 3.28 3.27", "O1 | -2.05 -0.16 -0.69 | -0.02 -0.01 0.02 | 0.01 0.00 | -1.56 -1.56", "O2 | -0.61 0.34 1.51 | -0.01 0.00 0.05 | 0.01 0.00 | -1.56 -1.56", "O3 | -2.30 2.21 0.86 | 0.02 -0.02 -0.02 | 0.00 0.00 | -1.56 -1.55", "O4 | 0.06 1.15 -0.81 | 0.06 -0.20 0.02 | 0.29 0.00 | -1.36 -1.55", "O5 | 3.30 -0.15 -0.96 | 0.02 -0.02 0.01 | 0.00 0.00 | -1.36 -1.36", "O6 | -0.05 -2.35 1.18 | 0.00 -0.01 0.01 | 0.00 0.00 | -1.37 -1.37", "O7 | 2.05 -0.17 1.86 | 0.00 -0.01 0.01 | 0.00 0.00 | -1.35 -1.35", "O8 | -0.26 -2.31 -1.50 | -0.01 -0.02 0.00 | 0.00 0.00 | -1.38 -1.38", "O9 | 2.58 -2.68 -1.51 | 0.01 -0.02 -0.01 | 0.00 0.00 | -1.38 -1.39", "O10 | 2.73 -2.62 1.13 | 0.01 -0.02 0.01 | 0.00 0.00 | -1.37 -1.37", "O11 | 0.18 2.91 1.23 | -0.02 -0.02 -0.05 | 0.00 0.00 | -1.35 -1.36", "O12 | 0.05 3.11 -1.52 | 0.07 0.13 -0.13 | 0.59 0.00 | -0.96 -1.33", "O13 | 1.93 -0.23 -3.35 | 0.00 0.00 0.01 | 0.00 0.00 | -1.37 -1.39", "Zr1 | 1.09 1.55 -2.77 | -0.08 0.03 0.09 | 0.00 0.00 | 2.73 2.73", "Zr2 | -1.60 3.82 -2.73 | 0.08 -0.01 0.04 | 0.02 0.00 | 2.74 2.73", "O14 | 0.61 5.52 -0.83 | 0.04 0.10 0.07 | 0.05 0.00 | -1.35 -1.37", "O15 | 2.69 2.43 -4.00 | 0.01 0.02 0.01 | 0.00 0.00 | -1.39 -1.39", "O16 | -3.29 4.84 -3.48 | 0.01 0.01 0.00 | 0.00 0.00 | -1.36 -1.37"]}, "curves_in_HSE06": {"columns": "x | Q in u½Å | the cell's energy in eV above its own minimum, of La_Hf–Si_Hf(0) | of La_Hf–Si_Hf(-1). Brackets mark a point that the curve leaves out, as one charge's electrons are changing their state there or before it, and a dash one that wasn't obtained.", "points": ["-1.31 | -3.41 | 2.623 | (7.659)", "-1.00 | -2.59 | 1.427 | 5.884", "-0.68 | -1.77 | 0.623 | 4.097", "-0.36 | -0.92 | 0.159 | 2.593", "0.00 | 0.00 | 0.000 | 1.377", "0.25 | 0.65 | 0.070 | 0.763", "0.50 | 1.30 | 0.269 | 0.334", "0.75 | 1.94 | 0.573 | 0.083", "1.00 | 2.59 | 0.931 | 0.000", "1.32 | 3.43 | (1.240) | 0.137", "1.68 | 4.36 | – | 0.596", "2.05 | 5.30 | – | 1.397", "2.43 | 6.30 | – | 2.597"]}, "host_crystal": {"primitive_cell_Å": ["0.0000 5.0511 0.0000", "-0.0077 0.0000 5.0781", "5.2654 0.0000 -0.0080"], "supercell_matrix": [[-2, 1, -1], [1, -2, -1], [-1, -2, 1]], "nearest_image_Å": 12.5, "means_over_directions_in_r²SCAN": {"optical_permittivity": 4.88, "static_permittivity": 23.6, "mean_longitudinal_optical_phonon_meV": 83}, "masses_of_one_band_and_valley_in_HSE06": {"electron": {"density_of_states": 1.8, "harmonic_mean": 1.8}, "hole": {"density_of_states": 2.5, "harmonic_mean": 1.7}}}, "notes_on_the_results": {"notes_with_values_in_HSE06_unless_they_name_another_method": ["The search for starts, in HSE06 or r²SCAN, met a state well under its own lowest La_Hf–Si_Hf(0), at this charge or another, in which the host had rearranged further or another defect had formed. That state wasn't taken as a start.", "The search for starts, in HSE06 or r²SCAN, met a state a little under its own lowest La_Hf–Si_Hf(-1), at this charge or another, in which the host had rearranged further or another defect had formed. That state wasn't taken as a start."]}, "run_times": ["HSE06 relaxation and search for lower electronic states in our DFT code, 3 runs (144 atoms): 28 to 37 s each on one H100.", "HSE06 in our DFT code: both charges' relaxations, the points of both curves, and the searches for lower electronic states (144 atoms): 201 s on one H100.", "HSE06 relaxation of the perfect supercell, and band edges in the primitive cell, in our DFT code (144 atoms): 24 s on one H200.", "HSE06 electron–phonon couplings with the band edges in our DFT code (144 atoms): 155 s on one H100.", "DD-r²SCAN in our DFT code: both charges' relaxations, the points of both curves, and the searches for lower electronic states (144 atoms): 284 s on one H100.", "DD-r²SCAN relaxation of the perfect supercell, and band edges in the primitive cell, in our DFT code (144 atoms): 24 s on one H200.", "HISS in our DFT code: both charges' relaxations, the points of both curves, and the searches for lower electronic states (144 atoms): 284 s on one H100.", "HISS relaxation of the perfect supercell, and band edges in the primitive cell, in our DFT code (144 atoms): 34 s on one H200.", "r²SCAN in our DFT code: both charges' relaxations, the points of both curves, and the searches for lower electronic states (144 atoms): 886 s on 32 vCPUs (Intel Xeon 6975P-C).", "r²SCAN relaxation of the perfect supercell, and band edges in the primitive cell, in our DFT code (144 atoms): 17 s on 32 vCPUs (AMD EPYC)."]}